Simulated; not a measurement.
{"formula": "CuGaICl3", "space_group": "P1", "property": "effective masses", "method": {"name": "r²SCAN+rVV10 without spin–orbit coupling or phonons, as the bare bands' conductivity masses, averaged over each edge's carriers at 300 K", "program": "The DFT code and BoltzTraP2 26.3.1", "known_error": "We have no test on bands as narrow as its holes', whose masses depend strongly on the functional, and whose real carriers often hop as small polarons, while in our tests the electrons' masses of 12 semiconductors were 8% off HSE06's."}, "notes": ["A carrier's mass is the harmonic mean over directions.", "The distance to the next band is the least at one k-point, among the states within 0.1 eV of the edge.", "Spin–orbit coupling on its heavy atoms can change the masses markedly.", "The remaining notes are on the crystal's structure and ground state.", "r²SCAN binds monovalent Cu in halides too weakly against divalent Cu and the metal, by 0.3 to 0.5 eV for each Cu atom in our tests against measurement. So it makes the real CuCl, CuBr and CuI unstable, and halides with less Cu too stable.", "r²SCAN+rVV10 puts Cu's and Ag's filled d levels too high, so such a compound's gap is typically 1 to 2 eV too narrow, and can close."], "structure": {"cell": {"a": 5.463, "b": 5.7, "c": 6.365, "alpha": 112.29, "beta": 114.54, "gamma": 91.08}, "sites": [["Cu", "1a", 0, 0, 0], ["Ga", "1a", 0.256, 0.7644, 0.5059], ["I", "1a", 0.8495, 0.3861, 0.2448], ["Cl", "1a", 0.1428, 0.0981, 0.7409], ["Cl", "1a", 0.3708, 0.8841, 0.2612], ["Cl", "1a", 0.6148, 0.6633, 0.7578]], "relaxed_in": "r²SCAN+rVV10", "starting_structure": "a calculated one from the Open Quantum Materials Database"}, "values": {"electron_mass_mₑ": 0.53, "electron_masses_by_direction_mₑ": {"at 11° from [110]": 0.4, "at 11° from the normal to the ab plane": 0.59, "along [1−10]": 0.71}, "electron_density_of_states_mass_mₑ": 0.52, "effective_density_of_conduction_states_at_300_K_per_cm3": 9.4e+18, "conduction_bottom_at": "Γ", "distance_to_the_next_conduction_band_eV": 1.84, "hole_mass_mₑ": 5.7, "hole_masses_by_direction_mₑ": {"at 6° from [1−10]": 2.6, "at 11° from the normal to the ab plane": 9.0, "at 12° from [110]": 30}, "hole_density_of_states_mass_mₑ": 9.7, "effective_density_of_valence_states_at_300_K_per_cm3": 7.6e+20, "valence_top_at": "Γ", "distance_to_the_next_valence_band_eV": 0.03}, "ground_state": {"method": "r²SCAN+rVV10", "program": "dft", "energy_above_hull_meV_per_atom": 12, "magnetic_order": "none"}, "run_times": {"this_property": ["r²SCAN+rVV10 single point with band energies, 5 runs (6 atoms, 64 k-points): from 9 s (bands at 320 k-points) to 24 s (bands at 299 k-points) on 16 vCPUs, summing to 72 s.", "BoltzTraP2, band interpolation and Boltzmann transport (6 atoms, 5 bands, 700 irreducible k-points): 14 s on 4 vCPUs (Intel Xeon).", "Together these used 20 vCPU-minutes."]}}